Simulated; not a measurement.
{"formula": "BaAl2Sb2O7", "space_group": "R32", "property": "point defect", "of": {"defect": "Ba vacancy"}, "method": {"name": "r²SCAN supercell at one k-point, searched from several starting structures in PBEsol, corrected for its size, and set against HSE06's band edges", "program": "VASP 6.6.1, with our DFT code for the band edges and the permittivity, and pydefect 0.10.1 for the correction", "known_error": "This sort of defect wasn't checked systematically, but donors' levels deeper than 0.1 eV were 0.4 eV from measured ones on average, and anion vacancies' 0.6 eV; formation energies were 0.5 eV off for Schottky and Frenkel pairs, nearly all in halides, and a like calculation of neutral oxygen vacancies was 0.8 eV off."}, "notes": ["Charges from +2 to −2 were calculated, in a supercell of 48 atoms whose images lie 10.2 Å apart. There, at one mean-value k-point, away from Γ, VASP relaxed 15 defect structures with PBEsol, and then, with r²SCAN, the best at each charge that the defect held. A relaxation stops, often at its first step in the second functional, once it is predicted to gain under 4 meV more in the first or 8 meV in the second, and that gain is counted. One that runs out of steps may have up to 50 meV left. The size correction (after Kumagai and Oba) uses a static permittivity of 6.3 to 9.1 by axis.", "The remaining notes are on the crystal's structure and ground state.", "The gap in r²SCAN is typically 20 to 30% too narrow, by our tests."], "caution": "Some of these results are doubtful; see the notes after them.", "values": {"stable_charges": null, "transition_levels": null, "formation_energy_with_fermi_level_at_valence_band_top_eV": null, "formation_energy_with_fermi_level_in_mid_gap_eV": null}, "structure": {"cell": {"a": 5.461, "c": 24.014}, "sites": [["Ba", "3a", 0, 0, 0], ["Al", "6c", 0, 0, 0.4286], ["Sb", "6c", 0, 0, 0.2205], ["O", "3b", 0, 0, 0.5], ["O", "18f", -0.0001, 0.5899, 0.0691]], "relaxed_in": "r²SCAN", "starting_structure": "a calculated one from the Materials Project"}, "ground_state": {"method": "r²SCAN", "program": "our DFT code", "energy_above_hull_meV_per_atom": 2, "magnetic_order": "none"}, "notes_on_the_results": {"notes": ["The band edges are HSE06's, by our DFT code, 4.4 eV apart. Aligned by the mean electrostatic potential, HSE06's valence-band top lies 0.46 eV below r²SCAN's, and its conduction-band bottom 0.22 eV above r²SCAN's, whose gap is 3.76 eV with the supercell's settings. These values leave out spin–orbit coupling, which hardly changes the ground state's gap. Unless it is said below, a deep level stays put while those edges move, so its depth changes by that edge's shift.", "The defect's levels aren't settled, since at a charge of +2, +1 and 0 the whole cell rearranged. Started from the same rearrangement, the perfect supercell gains nothing that matters in PBEsol, so the rearrangement is the defect's own, and reaches too far for this cell.", "The study goes on without counting those runs of the defect, so none of the numbers below is settled. That leaves no calculated state at a charge of +2 and +1, though one there may be stable. It may lie far lower, so any formation energy below may be far too high, and any charge beyond those that were calculated is a guess. As the Fermi level rises through the gap, the defect's charge goes from 0 to −1, then −2. (0/−1) lies 0.20 eV above the valence-band top and 4.25 eV below the conduction-band bottom. (−1/−2) lies 0.78 eV above the valence-band top and 3.66 eV below the conduction-band bottom. At a charge of 0 and −1 the hole has a wide orbital made of the band's own states, so that hole's energy is counted from the valence-band top, and moves with it from r²SCAN to HSE06. But one of the defect's orbitals is on the border between those that move with their band edge and those that don't, which leaves its donor level, its acceptor level, its deepest level (between 0.78 and 1.24 eV from the nearer band edge) and its level (−1/−2) unsettled.", "At a charge of −2, its 6 nearest O (at first 2.79 Å away) move about 0.1 Å outwards. At a charge of −1, with one unpaired electron, its 6 nearest O (at first 2.79 Å away) move about 0.1 Å outwards. At a charge of 0, its 6 nearest O (at first 2.79 Å away) move about 0.1 Å outwards.", "Formation energy, not settled: 4.33 eV with the Fermi level in mid-gap (7.80 eV at the valence-band top and −0.11 eV at the conduction-band bottom), under the conditions of growth that favour the defect most, with a chemical potential, counted from the element at 0 K, of −4.16 eV for Ba, in equilibrium with elemental Sb, solid BaAl₂O₄ from the Materials Project, solid Ba₂Sb₂O₅ from the Materials Project and solid BaAl₄Sb₂O₁₂ from the Materials Project. Where the energy is below zero, the defect would form until it had moved the Fermi level. These energies put the crystal 2 meV per atom above its competing phases of other formulas, which is within the functional's error, so it is taken as level with them, which narrows the chemical potentials' range or fixes them.", "At a charge of −1 the defect can capture an electron from the conduction-band bottom, which frees 3.66 eV. Its luminescence isn't settled, since its level (−1/−2) turns on whether one of its orbitals moves with a band edge, which is in doubt, so these numbers are only for information. The atoms then move, by 0.6 amu^½ Å in mass-weighted distance, and give 0.28 eV to phonons, so the emission peaks at 3.38 eV. Of that relaxation, 0.25 eV is the correction for the cell's size, mostly for the ions' polarisation beyond it. The motion and its forces are only those within the cell. They relax too little within the cell for the phonons' energy to be told from noise, but by a classical estimate the band is 0.28 eV wide at half its height at 300 K. As it came, that energy is 73 meV, for a Huang–Rhys factor of 3.8, which is only for information. The two states' parabolas cross 10.3 eV up, which is the classical barrier to capture without light. Any error in HSE06's gap passes into these energies.", "At a charge of +2, +1 and 0 at least one starting structure didn't settle, or rearranged the whole cell, and is left out. At a charge of 0 or above, the vacancy's holes can bond the anions around it in many ways. So further starting structures brought those anions together, or moved one towards the empty site. The most promising new structures, if any, were also relaxed in r²SCAN, and count where it finds them clearly lower. A still lower one isn't ruled out. Not every starting structure settled in the search for a distortion that traps a hole at a charge of −2, so a lower state at a charge of −1 may have been missed.", "These further numbers aren't settled. States at a charge of +2, +1 and 0 aren't counted, since the whole cell rearranged. If they are counted, then by r²SCAN's own states, at +2, +1, 0, −1 and −2, (+2/+1) lies 0.55 eV above the valence-band top, (+1/0) lies 0.87 eV above the valence-band top and (0/−2) lies 1.42 eV above the valence-band top."]}, "run_times": {"this_property": ["Our DFT code, r²SCAN single point (12 atoms, 49 k-points): 8 s on 4 vCPUs (AMD EPYC).", "Our DFT code, HSE06 single point with band energies (12 atoms, 36 k-points, bands at 2 k-points): 34 s on 16 vCPUs (AMD EPYC).", "Our DFT code, r²SCAN single point with band energies (12 atoms, 108 k-points, bands at 4 k-points): 12 s on 4 vCPUs (AMD EPYC).", "Our DFT code, r²SCAN DFPT Γ-point phonons, permittivity and Born charges with their ground state (12 atoms, 49 k-points, further k-points of its own for the field's response): 14 s on 16 vCPUs (AMD EPYC).", "pydefect, finite-size charge corrections, 19 runs: 2 to 5 s each on 4 vCPUs, summing to 56 s.", "Its runs, timed or not, include those on the perfect crystal, and any on an element, but not those behind its hull of competing phases."]}}